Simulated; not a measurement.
{"molecule": "La(NH2)2", "what": "How diamidolanthanum ionises, takes up an electron and breaks into ions, in the gas", "formula": "H4LaN2", "ligands": {"NH2": "amido"}, "about": "Each species is calculated as one molecule in vacuum, in its lowest form found. Molecules are chosen to fill series, and some have never been made.", "series": ["The ions of M(NH2)2, in the gas", "The ions of LaX2, in the gas", "The ions of La(NH2)ₙ, in the gas", "Ions by the loss of NH2 from M(NH2)2, in the gas", "Ions by the loss of X from LaX2, in the gas", "Ions by the loss of NH2 from La(NH2)ₙ, in the gas"], "method": {"program": "PySCF 2.15.1, with density fitting. Our own code converges most of its orbitals, by direct minimisation, moves the atoms, and does some of its sums in a faster order.", "structures": "Relaxed in ωB97X-D3(BJ) and def2-TZVP (def2-SVP on C and H past 12 atoms), with core potentials beyond Kr, and with diffuse s and p functions for an anion. Differences of its forces gave the harmonic vibrations. Hirshfeld's charges and spins rest on spherical, spin-restricted Hartree–Fock atoms in their ground configurations, with fractional fillings.", "search": "A neutral's shapes, conformers and spins were searched with the learned potential OrbMol-v2, and then with DFT. Each ion was relaxed in its likely spins, first in def2-SVP, from the neutral's structure, from forms that the potential proposed and, with up to 8 atoms, from stretched and bent ones. It's the lowest form that any start reached, even if its bonds changed. Other isomers weren't searched for, and may lie lower.", "energies": "Differences of single points on those structures, with all electrons and scalar relativity (X2C), in x2c-TZVPPall with diffuse s, p and d functions (on H, x2c-TZVPall with a diffuse s). Each electronic state is the lowest found in ωB97X-D3(BJ), and the other methods start from it. Open shells are unrestricted, and so is a singlet where that was found to lower it. The main method is ωB97M-V, whose VV10 term is added after convergence, and B2GP-PLYP is a double hybrid. Each species has the spin that is lowest in ωB97M-V, unless all three other functionals put another lower. PBE0, and r²SCAN more so, tend to spread a hole or an extra electron too widely, which makes such ions too stable. An anion counts only if it holds its electron, in ωB97M-V and at its own structure, since the energy of one that doesn't depends on the basis.", "CCSD(T)": "On BHandHLYP's determinant of the same state, in x2c-QZVPPall with diffuse s to f functions (on H, x2c-TZVPPall with diffuse s and p). The empty orbitals are cut to the natural ones with fillings over about 10⁻⁴, and MP2 adds the rest. The valence is correlated, with the outer core of groups 1 to 12 and the filled d shell of groups 13 and 14. It isn't extrapolated to a complete basis.", "shared_terms": "Every method's value includes the same spin–orbit shift, from two-component X2C with Boettger's screening, in a split-valence basis, with 30% exact and 70% non-collinear Slater exchange, whose spin part is scaled where a transition metal's spin would otherwise change. In tests that scaling itself lowered a state by up to 0.14 eV (2% of an ionisation energy), and which states had it isn't recorded. The shift can also miss much of a degenerate level's lowering, which matters most in small radicals of heavy metals. Adiabatic values and thresholds are for 0 K, with the same unscaled zero-point energies. Vertical ones have none. An affinity is positive where the anion lies below the neutral.", "neutrals_whose_search_was_refined_in_PBE0-D3(BJ)_in_dft": ["La(NH2)2", "NH2"]}, "checks_against_measurements": ["On 24 measured vertical ionisation energies of transition metals' compounds (d⁰ and d¹⁰ halides and oxides, metallocenes and two carbonyls), ωB97M-V is off by a mean of 0.22 eV (2.3%), which passes the limit of 5% that was set beforehand, as do its trends. It had no case like this one, so this counts as unchecked.", "On 23 measured adiabatic ionisation energies of transition metals' compounds (small oxides, carbonyls, Cp compounds and three monofluorides), ωB97M-V is off by a mean of 0.22 eV (2.9%), which passes the limit of 5% that was set beforehand, as do its trends. It had no case like this one, so this counts as unchecked.", "On 36 measured adiabatic electron affinities of transition metals' compounds (mostly oxides and carbonyls, with only two halides), ωB97M-V is off by a mean of 0.20 eV (9.8%), which passes the limit of 12% that was set beforehand, as do its trends. It had no case like this one, so this counts as unchecked.", "On 14 measured vertical detachment energies (two thirds of them of metal halides' closed-shell anions), ωB97M-V is off by a mean of 0.13 eV (2.7%), but that is too few to judge. It gave no value for 1 more. Its mean signed error is -2.0%, and its largest is 0.22 eV. Its differences between related molecules are 17% off, and 5 of the 5 that are clearly not zero have the right sign. The other methods' mean errors are PBE0-D3(BJ) 11.1% on 14, r²SCAN-D4 15.0% on 14, B2GP-PLYP-D3(BJ) 5.4% on 14, CCSD(T) 1.2% on 14.", "On 16 measured thresholds of dissociative ionisation (of halomethanes, three hydrides and three carbonyls), ωB97M-V is off by a mean of 0.25 eV (2.1%), which passes the limit of 3% that was set beforehand, as do its trends. It had no case like this one, so this counts as unchecked.", "Vertical affinities and the other thresholds have no check of their own."], "check_of_the_search": "120 of these molecules, of up to 25 atoms, were drawn at random and calculated again from other starts, with twice the search. Of 63 main-group ones, 59 kept their ionisation energies and adiabatic affinity within 0.05 eV (about 0.5% of an ionisation energy), and in 1 a value changed by over 0.2 eV or only one search found the ion. Of 57 with a transition metal, 54 kept their ionisation energies and adiabatic affinity within 0.05 eV (about 0.5% of an ionisation energy), and in none a value changed by over 0.2 eV or only one search found the ion.", "check_in_a_second_code": "Psi4 1.11 repeated ωB97M-V's single points for 56 small molecules drawn at random, from its own first guess and with no search for the electronic state. Of 99 adiabatic ionisation energies and affinities, 88 agree within 0.02 eV (about 0.2% of an ionisation energy, or 1% of an affinity), and 9 differ by over 0.1 eV. In 8 of those Psi4's total energies are the higher, as they would be if it stopped in a higher state. The median difference is 0.3 meV. ", "doubts": ["Some of these results are doubtful; see the notes after them."], "ionisation": {"vertical_ionisation_energy": {"eV": {"ωB97M-V": 4.89, "PBE0-D3(BJ)": 5.0, "r²SCAN-D4": 4.93, "B2GP-PLYP-D3(BJ)": 4.99, "CCSD(T)": 5.01}, "agreement": "They agree on its sign, and span 0.12 eV (2% of ωB97M-V's).", "of_which_eV": {"spin–orbit": 0.0}}, "adiabatic_ionisation_energy": {"eV": {"ωB97M-V": 4.77, "PBE0-D3(BJ)": 4.86, "r²SCAN-D4": 4.8, "B2GP-PLYP-D3(BJ)": 4.89, "CCSD(T)": 4.89}, "agreement": "They agree on its sign, and span 0.12 eV (3% of ωB97M-V's).", "of_which_eV": {"zero-point": 0.03, "spin–orbit": 0.01}}, "the_ion's_relaxation_from_the_neutral's_structure_in_ωB97M-V_eV": -0.16, "the_orbital_that_is_emptied_in_ωB97M-V": {"percent_on": {"La 6s": 70, "La 5d": 18, "beyond the free atoms' filled and partly filled shells": 11}, "rms_radius_Å": 2.4, "without_that_electron_it_is_a": "singlet"}}, "attachment": {"vertical_electron_affinity": {"eV": {"ωB97M-V": 0.62, "PBE0-D3(BJ)": 0.56, "r²SCAN-D4": 0.46, "B2GP-PLYP-D3(BJ)": 0.61, "CCSD(T)": 0.78}, "agreement": "They agree on its sign, and span 0.32 eV (52% of ωB97M-V's).", "of_which_eV": {"spin–orbit": 0.0}}, "adiabatic_electron_affinity": {"eV": {"ωB97M-V": 0.64, "PBE0-D3(BJ)": 0.56, "r²SCAN-D4": 0.46, "B2GP-PLYP-D3(BJ)": 0.64, "CCSD(T)": 0.81}, "agreement": "They agree on its sign, and span 0.35 eV (55% of ωB97M-V's).", "of_which_eV": {"zero-point": 0.04, "spin–orbit": 0.0}}, "anion's_vertical_detachment_energy": {"eV": {"ωB97M-V": 0.66, "PBE0-D3(BJ)": 0.6, "r²SCAN-D4": 0.49, "B2GP-PLYP-D3(BJ)": 0.65, "CCSD(T)": 0.83}, "agreement": "They agree on its sign, and span 0.34 eV (52% of ωB97M-V's).", "of_which_eV": {"spin–orbit": 0.0}}, "the_ion's_relaxation_from_the_neutral's_structure_in_ωB97M-V_eV": 0.02, "the_extra_electron's_orbital_in_the_relaxed_anion_in_ωB97M-V": {"percent_on": {"La 6s": 72, "La 5d": 10, "beyond the free atoms' filled and partly filled shells": 16}, "rms_radius_Å": 3.2, "without_that_electron_it_is_a": "doublet"}}, "breaking": {"a_threshold_is": "The least energy that an electron has to bring, for two parts at rest in their lowest forms. An ion can appear later than that, since no barrier or rate of breaking is calculated, and attachment happens only at the molecule's resonances, which aren't calculated either. A negative threshold means that the step gives out energy. To break a bond into neutrals or an ion pair, an electron usually has to excite the molecule first, which can take several eV more than the energy given. Only the breaks that are listed were calculated, and another, such as one within a ligand or the loss of H2 or HX, may need less.", "breaks": [{"parts": [{"species": "La(NH2)", "name": "amidolanthanum", "spins": {"La(NH2)": "singlet", "La(NH2)⁺": "doublet", "La(NH2)⁻": "doublet"}, "in_ωB97M-V_eV": {"adiabatic ionisation energy": 5.28, "adiabatic electron affinity": 0.36}}, {"species": "NH2", "name": "amino radical", "spins": {"NH2": "doublet", "NH2⁺": "triplet", "NH2⁻": "singlet"}, "in_ωB97M-V_eV": {"adiabatic ionisation energy": 11.11, "adiabatic electron affinity": 0.67}}], "thresholds": [{"bond dissociation energy at 0 K": "La(NH2)2 → La(NH2) + NH2", "eV": {"ωB97M-V": 3.79, "PBE0-D3(BJ)": 3.82, "r²SCAN-D4": 3.72, "B2GP-PLYP-D3(BJ)": 3.82, "CCSD(T)": 3.73}, "agreement": "They agree on its sign, and span 0.10 eV (3% of ωB97M-V's).", "of_which_eV": {"zero-point": -0.15, "spin–orbit": 0.0}}, {"dissociative ionisation": "e⁻ + La(NH2)2 → La(NH2)⁺ + NH2 + 2 e⁻", "eV": {"ωB97M-V": 9.07, "PBE0-D3(BJ)": 9.04, "r²SCAN-D4": 8.91, "B2GP-PLYP-D3(BJ)": 9.17, "CCSD(T)": 9.19}, "agreement": "They agree on its sign, and span 0.28 eV (3% of ωB97M-V's).", "of_which_eV": {"zero-point": -0.14, "spin–orbit": 0.01}, "dissociation_energy_of_La(NH2)2⁺_into_these_in_ωB97M-V_eV": 4.3}, {"dissociative ionisation": "e⁻ + La(NH2)2 → La(NH2) + NH2⁺ + 2 e⁻", "eV": {"ωB97M-V": 14.9, "PBE0-D3(BJ)": 14.92, "r²SCAN-D4": 14.8, "B2GP-PLYP-D3(BJ)": 14.9, "CCSD(T)": 14.85}, "agreement": "They agree on its sign, and span 0.12 eV (1% of ωB97M-V's).", "of_which_eV": {"zero-point": -0.22, "spin–orbit": 0.0}, "dissociation_energy_of_La(NH2)2⁺_into_these_in_ωB97M-V_eV": 10.14}, {"dissociative attachment": "e⁻ + La(NH2)2 → La(NH2)⁻ + NH2", "eV": {"ωB97M-V": 3.43, "PBE0-D3(BJ)": 3.32, "r²SCAN-D4": 3.2, "B2GP-PLYP-D3(BJ)": 3.45, "CCSD(T)": 3.24}, "agreement": "They agree on its sign, and span 0.25 eV (7% of ωB97M-V's).", "of_which_eV": {"zero-point": -0.17, "spin–orbit": -0.06}, "dissociation_energy_of_La(NH2)2⁻_into_these_in_ωB97M-V_eV": 4.07}, {"dissociative attachment": "e⁻ + La(NH2)2 → La(NH2) + NH2⁻", "eV": {"ωB97M-V": 3.12, "PBE0-D3(BJ)": 3.28, "r²SCAN-D4": 3.19, "B2GP-PLYP-D3(BJ)": 3.17, "CCSD(T)": 3.01}, "agreement": "They agree on its sign, and span 0.27 eV (9% of ωB97M-V's).", "of_which_eV": {"zero-point": -0.16, "spin–orbit": 0.0}, "dissociation_energy_of_La(NH2)2⁻_into_these_in_ωB97M-V_eV": 3.76}, {"ion pair": "e⁻ + La(NH2)2 → La(NH2)⁺ + NH2⁻ + e⁻", "eV": {"ωB97M-V": 8.4, "PBE0-D3(BJ)": 8.5, "r²SCAN-D4": 8.38, "B2GP-PLYP-D3(BJ)": 8.53, "CCSD(T)": 8.47}, "agreement": "They agree on its sign, and span 0.15 eV (2% of ωB97M-V's).", "of_which_eV": {"zero-point": -0.15, "spin–orbit": 0.01}}]}], "notes": ["In ωB97M-V the lowest dissociative ionisation here is e⁻ + La(NH2)2 → La(NH2)⁺ + NH2 + 2 e⁻, at 9.07 eV. It's the lowest in the other methods too.", "In ωB97M-V the lowest dissociative attachment here is e⁻ + La(NH2)2 → La(NH2) + NH2⁻, at 3.12 eV. It's the lowest in the other methods too."]}, "structures": [{"species": "La(NH2)2", "spin": "doublet", "⟨S²⟩_in_ωB97M-V": 0.75, "in_ωB97X-D3(BJ)": {"parts": [{"part": "La", "count": 1, "Hirshfeld_charge_e": 0.59, "Hirshfeld_spin": 0.97}, {"part": "NH2", "count": 2, "distances_Å": {"La–N": 2.279}, "Hirshfeld_charge_e": -0.29, "Hirshfeld_spin": 0.01}], "angles_degrees": {"N–La–N": [114]}, "zero_point_energy_eV": 1.294, "harmonic_wavenumbers_cm⁻¹": "106 178 230 418 472 509 511 517 551 1571 1583 3514 3521 3594 3594", "atoms_Å": "La 0.000 0.000 0.000; N 1.520 -1.294 1.101; H 2.532 -1.242 1.017; H 1.338 -2.035 1.772; N -2.165 -0.442 0.558; H -2.509 -1.118 1.234; H -2.993 0.008 0.174"}}, {"species": "La(NH2)2⁺", "spin": "singlet", "starts_relaxed": {"by the learned potential": 26, "by DFT": 5}, "in_ωB97X-D3(BJ)": {"parts": [{"part": "La", "count": 1, "Hirshfeld_charge_e": 1.37}, {"part": "NH2", "count": 2, "distances_Å": {"La–N": 2.215}, "Hirshfeld_charge_e": -0.18}], "angles_degrees": {"N–La–N": [107]}, "zero_point_energy_eV": 1.324, "harmonic_wavenumbers_cm⁻¹": "119 251 258 478 525 582 586 614 631 1569 1578 3496 3506 3580 3580", "atoms_Å": "La 0.000 0.000 0.000; N 1.317 -1.038 1.446; H 2.330 -1.140 1.446; H 0.997 -1.530 2.280; N -2.083 -0.237 0.714; H -2.359 -0.739 1.557; H -2.952 0.106 0.308"}}, {"species": "La(NH2)2⁻", "spin": "singlet", "spins_relaxed": ["singlet", "triplet"], "electronic_energies_of_other_low_spins_over_this_one_eV": {"triplet": {"ωB97M-V": 0.66, "PBE0-D3(BJ)": 0.36, "r²SCAN-D4": 0.22, "B2GP-PLYP-D3(BJ)": 0.54}}, "starts_relaxed": {"by the learned potential": 44, "by DFT": 10}, "in_ωB97X-D3(BJ)": {"parts": [{"part": "La", "count": 1, "Hirshfeld_charge_e": -0.24}, {"part": "NH2", "count": 2, "distances_Å": {"La–N": 2.317}, "Hirshfeld_charge_e": -0.38}], "angles_degrees": {"N–La–N": [115]}, "zero_point_energy_eV": 1.257, "harmonic_wavenumbers_cm⁻¹": "88 138 168 375 397 403 428 468 501 1553 1566 3494 3504 3593 3594", "atoms_Å": "La 0.000 0.000 0.000; N -1.560 0.095 -1.711; H -1.435 0.212 -2.712; H -2.564 0.018 -1.556; N 2.204 0.246 -0.672; H 2.604 0.429 -1.586; H 2.989 0.180 -0.026"}}], "notes_on_the_results": {"doubts": ["In the reference determinant of B2GP-PLYP-D3(BJ), La(NH2)⁻ is a mixture of spins (⟨S²⟩ is 0.92, against 0.75 for a pure doublet), which makes B2GP-PLYP-D3(BJ) less sure."]}, "run_times": ["ωB97X-D3(BJ) relaxations of a neutral species, with its vibrations, and its single points in four functionals and with spin–orbit coupling, and its ions at that structure, its Hartree–Fock orbitals and its dipole in small fields, in PySCF, 3 runs (3 to 7 atoms): 36 to 502 s each on 4 vCPUs (AMD EPYC).", "CCSD(T) in a quadruple-zeta basis, in PySCF, 3 runs (7 atoms): 79 to 296 s each on 8 vCPUs (AMD EPYC).", "search over the ions' shapes, conformers and spins, with the learned potential OrbMol-v2, 3 runs (3 to 7 atoms): 16 to 40 s each on 4 vCPUs (AMD EPYC).", "ωB97X-D3(BJ) relaxations of a cation, with its vibrations, and its single points in four functionals and with spin–orbit coupling, in PySCF, 3 runs (3 to 7 atoms): 22 to 233 s each on 4 vCPUs (AMD EPYC).", "ωB97X-D3(BJ) relaxations of an anion, with its vibrations, and its single points in four functionals and with spin–orbit coupling, in PySCF, 3 runs (3 to 7 atoms): 26 to 636 s each on 4 vCPUs (AMD EPYC).", "search over shapes, conformers and spins, with the learned potential OrbMol-v2 (4 atoms): 21 s on 4 vCPUs (AMD EPYC).", "CCSD(T) in a quadruple-zeta basis, in PySCF, 6 runs (3 to 4 atoms): 9 to 302 s each on 4 vCPUs (AMD EPYC)."]}